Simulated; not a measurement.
{"formula": "RhPdCuSn", "space_group": "F-43m", "property": "plasma frequency and Fermi velocity", "method": {"name": "r²SCAN", "program": "The DFT code and BoltzTraP2 26.3.1", "known_error": "In our tests on 28 metals, its plasma frequencies missed the measured ones by 13% in the median and were mostly too high, most of all in the magnets Fe and FeSn, at 1.7 and 2.6 times the measured."}, "notes": ["BoltzTraP2 interpolated the bands from 120 irreducible k-points. The sums over the Fermi surface are at 300 K, without spin–orbit coupling. The plasma frequency is Drude's, unscreened. All electrons are taken to have one mean free path λ, which isn't calculated. Correlations that make electrons heavier are left out."], "structure": {"cell": {"a": 6.208}, "sites": [["Rh", "4a", 0, 0, 0], ["Pd", "4b", 0.5, 0.5, 0.5], ["Cu", "4c", 0.25, 0.25, 0.25], ["Sn", "4d", 0.75, 0.75, 0.75]], "relaxed_in": "r²SCAN", "starting_structure": "a calculated one from the Alexandria database"}, "values": {"plasma_frequency_eV": 5.92, "rms_fermi_velocity_1e5_m_per_s": 5.79, "resistivity_times_mean_free_path_1e-16_ohm_m2": 9.6}, "ground_state": {"method": "r²SCAN", "program": "dft", "energy_above_hull_meV_per_atom": 22, "magnetic_order": "none"}, "notes_on_the_results": {"notes": ["On their own k-mesh, these sums have 0.60 states per eV and atom at the Fermi level."]}, "run_times": {"this_property": ["r²SCAN single point with band energies, 3 runs (4 atoms, 9×9×9 k-mesh): from 8 s (bands at 56 k-points) to 17 s (bands at 320 k-points) on 4 vCPUs (AMD EPYC), summing to 35 s.", "BoltzTraP2, band interpolation and Boltzmann transport, 2 runs (4 atoms, 3 bands): 9 s (120 irreducible k-points) and 10 s (56 irreducible k-points) on 4 vCPUs (Intel Xeon).", "Together these used 3.6 vCPU-minutes."]}}